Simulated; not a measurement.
{"formula": "CdZnTe2", "space_group": "P3m1", "property": "surface energy and band edges", "of": {"face": "(1 0 -1 2)", "terminations": ["half a plane of Te, with Cd at 0.63 Å beneath it as cut", "half a plane of Te, with Zn at 1.18 Å beneath it as cut"]}, "method": {"name": "r²SCAN+rVV10 on a slab, with HSE06 for the band edges that are marked so", "program": "dft", "known_error": "In our tests on ten faces, ionisation energies were on average 0.4 eV off in HSE06 and 0.8 in r²SCAN, and up to 1.1 and 1.7 too low (MgO), and seven faces' affinities 0.3 and 0.4 eV off on average, and up to 0.9 and 1.2; the surface energy is untested."}, "notes": ["The band edges are the crystal's own, and leave out the face's states in the gap, which either side may hold.", "The cut leaves half of one plane on each side, and a face that ends in a whole plane can have very different values.", "The cut breaks 5.3 Zn–Te (2.64 to 2.69 Å) and 3.2 Cd–Te (2.79 to 2.81 Å) bonds per nm², for the two new faces together.", "The slab's two sides differ, so its energy and stress are their means, and any pair of numbers is in the order of the terminations.", "The slab is bare and stoichiometric. A learned potential (PET-OMat) chose its cut and starting positions, from which r²SCAN+rVV10 relaxed it, with its middle held. A reconstruction may have been missed.", "The remaining notes are on the crystal's structure and ground state.", "The gap in r²SCAN+rVV10 is typically 20 to 30% too narrow, by our tests.", "With spin–orbit coupling a gap in r²SCAN+rVV10 is usually too narrow, so it needn't be nearer the real one than the gap without."], "caution": "Some of these results are doubtful; see the notes after them.", "structure": {"cell": {"a": 4.434, "c": 7.355}, "sites": [["Cd", "1a", 0, 0, 0], ["Zn", "1b", "1/3", "2/3", 0.4924], ["Te", "1a", 0, 0, 0.3819], ["Te", "1b", "1/3", "2/3", 0.8508]], "relaxed_in": "r²SCAN+rVV10", "starting_structure": "a calculated one from the Alexandria database", "slab": {"atoms": 64, "thickness_A": 21.2, "surface_cell": {"a": 8.87, "b": 10.63, "gamma": 90.0}}}, "values": {"mean_surface_energy_J_per_m2": 0.57, "ionisation_energy_eV": [5.61, 5.87], "electron_affinity_eV": [4.36, 4.62], "ionisation_energy_hse06_eV": [5.86, 6.13], "electron_affinity_hse06_eV": [4.17, 4.44], "filled_surface_states_above_valence_top_eV": 0.37, "mean_tensile_surface_stress_averaged_over_directions_N_per_m": 0.1, "outer_atoms_move_out_from_slab_middle_A": [{"Te": 0.15}, {"Te": 0.21}]}, "ground_state": {"method": "r²SCAN+rVV10", "program": "dft", "energy_above_hull_meV_per_atom": 25, "magnetic_order": "none"}, "notes_on_the_results": {"notes": ["Relaxing moves Zn atoms by up to 1.3 Å, so the values are of a face that has rearranged, and may no longer end as it was cut.", "The values leave out spin–orbit coupling, which takes the crystal's gap from 1.25 to 0.98 eV, and can move both band edges.", "Another cut of this face gives 0.5 J/m², as the mean of its two sides.", "Another cut of this face, which the learned potential puts about as low or lower, wasn't calculated to the end or failed a check.", "The remaining notes are on the crystal's structure and ground state.", "Another structure of this formula, one from the Materials Project in space group I-42d, lies 22 meV per atom below the crystal."]}, "run_times": {"this_property": ["The learned potential PET-OMat, first guess at the structure, which DFT may not use (4 atoms): 12 s on 4 vCPUs (Intel Xeon).", "The learned potential PET-OMat, screening and relaxations of candidate slabs, 3 runs (at most 128 atoms): from 29 s (1 face) to 2.5 min (12 faces) on 16 vCPUs, summing to 3.8 min.", "r²SCAN+rVV10 relaxation in a fixed cell, 8 runs (cell with vacuum): from 20 s (16 atoms, 12 k-points, 6 steps) to 2.4 min (64 atoms, 9 k-points, 5 steps) on 16 vCPUs (AMD EPYC), summing to 9.1 min.", "r²SCAN+rVV10 single point, 17 runs: from 18 s (24 atoms, 15 k-points, cell with vacuum) to 5.8 min (64 atoms, 42 k-points, cell with vacuum) on 16 vCPUs (AMD EPYC), summing to 28 min.", "r²SCAN+rVV10 single point, 7 runs: from 9 s (4 atoms, 99 k-points) to 40 s (28 atoms, 4 k-points, cell with vacuum) on 4 vCPUs (AMD EPYC), summing to 2.5 min.", "r²SCAN+rVV10 single point with band energies, 4 runs (cell with vacuum): from 53 s (24 atoms, 15 k-points, bands at 26 k-points) to 3.4 min (64 atoms, 12 k-points, bands at 14 k-points) on 16 vCPUs (AMD EPYC), summing to 9.1 min.", "r²SCAN+rVV10 single point with band energies, 2 runs (4 atoms, bands at 1 k-point): 7 s (144 k-points) and 7 s (75 k-points) on 4 vCPUs (AMD EPYC).", "HSE06 single point (4 atoms, 144 k-points): 12 s on 16 vCPUs (AMD EPYC).", "HSE06 single point, 2 runs (cell with vacuum): 4.3 min (16 atoms, 6 k-points) and 16 min (28 atoms, 4 k-points) on 16 vCPUs (AMD EPYC).", "HSE06 single point, 2 runs (48 atoms, 4 k-points, cell with vacuum): 32 to 57 min each on 32 vCPUs (AMD EPYC).", "Together these used 66 vCPU-hours.", "These runs were for 5 cuts of its faces together."]}}